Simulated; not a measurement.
{"formula": "Zr", "space_group": "P6/mmm", "property": "surface energy and work function", "of": {"face": "(0 0 0 1)", "terminations": ["Zr, with 2 Zr at 1.58 Å beneath it as cut", "2 Zr, with Zr at 1.58 Å beneath it as cut"]}, "method": {"name": "r²SCAN on a slab", "program": "dft", "known_error": "In our r²SCAN tests, work functions were 0.2 eV too low on average and up to 0.7 (37 faces of 16 crystals), and five elements' mean surface energies within 21% of measurement; compounds' are untested."}, "notes": ["The surface stress is rough: in our test on one face of a metal, it went from 0.8 to 1.9 N/m with the mesh and the thickness.", "The cut breaks 40.9 Zr–Zr (3.16 to 3.31 Å) bonds per nm², for the two new faces together.", "The slab's two sides differ, so its energy and stress are their means, and any pair of numbers is in the order of the terminations.", "The slab is bare and stoichiometric. A learned potential (PET-OMat) chose its cut and starting positions, from which r²SCAN relaxed it, with its middle held. A reconstruction may have been missed, and no other thickness was tried."], "values": {"mean_surface_energy_J_per_m2": 1.94, "work_function_eV": [3.17, 3.32], "mean_tensile_surface_stress_averaged_over_directions_N_per_m": 1.3, "outer_atoms_move_out_from_slab_middle_A": [{"Zr": -0.17}, {"Zr": -0.19}]}, "measured": ["Measured on Zr (α (hcp), P63/mmc): mean surface energy 1.9 J/m².", "Measured on Zr (P63/mmc): work function 4.05 eV (thermionic).", "Measured on Zr (α, P63/mmc): work function 4.05 eV.", "Measured on Zr (P63/mmc): work function 4 eV (polycrystal, preferred literature value).", "Measured on Zr (P63/mmc): work function 4.12 eV (thermionic emission)."], "structure": {"cell": {"a": 5.039, "c": 3.157}, "sites": [["Zr", "1a", 0, 0, 0], ["Zr", "2d", "1/3", "2/3", 0.5]], "relaxed_in": "r²SCAN", "starting_structure": "a calculated one from the Materials Cloud three-dimensional crystals database, as copied in the data set Massive Atomic Diversity", "slab": {"atoms": 15, "thickness_A": 15.8, "surface_cell": {"a": 5.04, "b": 5.04, "gamma": 120.0}}}, "ground_state": {"method": "r²SCAN", "program": "dft", "energy_above_hull_meV_per_atom": 0, "magnetic_order": "none"}, "notes_on_the_results": {"notes": ["Another cut of this face gives 2.0 J/m²."]}, "run_times": {"this_property": ["The learned potential PET-OMat, first guess at the structure, which DFT may not use (3 atoms): 8 s on 4 vCPUs (AMD EPYC).", "The learned potential PET-OMat, screening and relaxations of candidate slabs, 3 runs (at most 112 atoms): from 29 s (1 face) to 86 s (11 faces) on 16 vCPUs, summing to 2.4 min.", "r²SCAN relaxation in a fixed cell, 5 runs (cell with vacuum): from 13 s (15 atoms, 64 k-points, 6 steps) to 44 s (30 atoms, 40 k-points, 5 steps) on 16 vCPUs (AMD EPYC), summing to 2.4 min.", "r²SCAN single point, 6 runs: from 10 s (6 atoms, 1,617 k-points) to 42 s (24 atoms, 108 k-points, cell with vacuum) on 16 vCPUs (AMD EPYC), summing to 2.3 min.", "r²SCAN single point, 4 runs: from 8 s (3 atoms, 2,541 k-points) to 30 s (15 atoms, 121 k-points, cell with vacuum) on 4 vCPUs (AMD EPYC), summing to 79 s.", "Together these used 2.0 vCPU-hours.", "These runs were for 5 cuts of its faces together."]}}